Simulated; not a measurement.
{"formula": "YNi2Al2", "space_group": "P4/nmm", "property": "optical response and colour of a metal", "method": {"name": "r²SCAN", "program": "dft", "known_error": "In our tests on 21 metals, its reflectance near 633 nm missed the measured one by 4 percentage points in the median, but by 19 to 28 in copper, TiN and AuAl₂, and in an earlier test by 38 in VN."}, "notes": ["The spectrum is that of independent particles, without local fields or spin–orbit coupling. The free electrons' damping isn't calculated, but taken as 0.1 eV. The transitions between bands are smeared by 0.1 eV, and their lifetimes, which would smooth peaks and dips, are left out.", "A reflectance is a flat surface's at normal incidence, and the colour is that of its mirror reflection in daylight. They and ε are means over polarisations. The film is free-standing and has that mean ε, and the sunlight is AM1.5G. The sphere is far smaller than the wavelength, and a value for a range is a mean over photon energy.", "The lowest plasmon is taken as the first energy at which ε₁ rises through zero with an ε₂ under 2, or under 5 if that zero is sharp. The strongest peak of energy loss can lie far higher. Over 8 eV ε₁ often grazes zero, so the plasmon can be many eV wide, and another zero could have counted. Its energy hasn't been tested against measurement."], "caution": "The crystal's structure or ground state is in some doubt; see the notes after the results.", "values": {"unscreened_plasma_energy_of_free_electrons_eV": 4.84, "least_unscreened_plasma_energy_over_polarisations_eV": 3.56, "polarisation_of_plasmon_and_onset": "across c", "lowest_plasmon_eV": 15.25, "interband_onset_eV": null, "reflectance_percent": {"450 nm": 49, "550 nm": 58, "633 nm": 61, "650 nm": 61}, "permittivity_at_633_nm": {"ε1": -7.6, "ε2": 15}, "interband_ε2": {"0.5 eV": 81, "0.75 eV": 38, "1 eV": 24, "1.25 eV": 18, "1.5 eV": 14, "2 eV": 14, "3 eV": 7.7, "5 eV": 6.4}, "plasmonic_quality_−ε1/ε2_at_633_nm": 0.51, "colour_CIELAB": {"L*": 81, "a*": 0, "b*": 8, "C*": 8}, "sunlight_absorbed_by_an_opaque_piece_percent": 35, "daylight_through_a_10_nm_film_percent": 34, "width_of_hyperbolic_range_eV": 0.0, "absorption_of_a_small_sphere_in_water_um2_per_um3": {"400 to 700 nm": 26, "700 to 1350 nm": 6.0}, "mean_interband_ε2_from_800_to_2500_nm": 30}, "structure": {"origin_choice": 2, "cell": {"a": 4.108, "c": 9.622}, "sites": [["Y", "2c", 0.25, 0.25, 0.2434], ["Ni", "2a", 0.75, 0.25, 0], ["Ni", "2c", 0.25, 0.25, 0.6329], ["Al", "2b", 0.75, 0.25, 0.5], ["Al", "2c", 0.25, 0.25, 0.8786]], "relaxed_in": "r²SCAN", "starting_structure": "a calculated one from the Alexandria database"}, "ground_state": {"method": "r²SCAN", "program": "dft", "energy_above_hull_meV_per_atom": 56, "magnetic_order": "none"}, "notes_on_the_results": {"notes": ["The free electrons' plasma energy is 4.84 eV (5.4 across c and 3.6 along c). The plasmon is given for light polarised across c, where the crystal conducts best. That polarisation's ε₁ first rises through zero at 3.62 eV, but with an ε₂ of 7.5 that is too damped to count as a plasmon. The lowest zero that is sharp, or has little loss, is the plasmon at 15.25 eV.", "For light polarised across c, the ε₂ of the transitions between bands is already over 1 at 0.3 eV, the lowest energy that is looked at, so no onset is given. A clear window, in which it stays under 1 just above the plasmon, is looked for only where the plasmon lies under 5 eV.", "At 633 nm, depending on the polarisation, it reflects 63% across c and 58% along c, a contrast of 5 points.", "The absorption of a small sphere of it in water has no strong, clear peak between 0.5 and 5 eV, but rises to 67 μm² per μm³ by 5 eV. The sphere's plasmon needs ε₁ near −3.5 and a small ε₂.", "From 4.65 eV to 5.03 eV, ε₁ is negative for one polarisation and positive for another, and that is the widest of several such stretches. But to count as hyperbolic it has to be larger in size than ε₂ in both, and no such range is 0.05 eV wide. Within that stretch it comes nearest at 4.72 eV, where ε is 0.06 + 6.6i across c and −1.7 + 6.8i along c.", "The remaining notes are on the crystal's structure and ground state.", "Another structure of this formula, one from OQMD in space group I4/mmm, lies 10 meV per atom below the crystal."]}, "run_times": {"this_property": ["r²SCAN single point with independent-particle optics (10 atoms, 384 k-points, 192-point k-mesh for the optics, 137 bands, k·p interpolation between the k-points): 1.8 min on 4 vCPUs (Intel Xeon)."]}}